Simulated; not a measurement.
{"formula": "Pd7B3", "space_group": "P6_3mc", "property": "electric field gradients and quadrupole couplings", "method": {"name": "r²SCAN", "program": "our DFT code", "known_error": "In our tests on 74 crystals, 83 quadrupole couplings of various elements lay typically 10% from the measured ones, and within 25% four times in five, though small ones can be far off."}, "notes": ["The gradients are for atoms at rest. Vzz is the tensor's principal value of largest size. A coupling is the size of eQVzz/h, for the isotope's tabulated quadrupole moment Q (Stone, IAEA, INDC(NDS)-0833, 2021). A site's number counts its element's sites in the structure's order."], "caution": "Some of these results are doubtful; see the notes after them.", "values": {"sites": {"Pd1": {"Vzz_1e21_V_per_m2": -0.54, "asymmetry": 0.0, "isotope": "105Pd", "quadrupole_coupling_size_MHz": 8.69, "highest_NQR_line_MHz": 2.61}, "Pd2": {"Vzz_1e21_V_per_m2": -3.96, "asymmetry": 0.41, "isotope": "105Pd", "quadrupole_coupling_size_MHz": 63.2, "highest_NQR_line_MHz": 18.4}, "Pd3": {"Vzz_1e21_V_per_m2": 5.89, "asymmetry": 0.96, "isotope": "105Pd", "quadrupole_coupling_size_MHz": 94.0, "highest_NQR_line_MHz": 25.0}, "B": {"Vzz_1e21_V_per_m2": -0.64, "asymmetry": 0.14, "Vzz_axis": "at 31° to its shortest bond (to Pd)", "isotope": "11B", "quadrupole_coupling_size_MHz": 0.627, "highest_NQR_line_MHz": 0.314}}}, "structure": {"cell": {"a": 7.639, "c": 4.879}, "sites": [["Pd", "2b", "1/3", "2/3", 0], ["Pd", "6c", 0.1235, 0.8765, 0.1655], ["Pd", "6c", 0.4543, 0.5457, 0.526], ["B", "6c", 0.1886, 0.8114, 0.7715]], "relaxed_in": "r²SCAN", "starting_structure": "a calculated one from the Alexandria database"}, "ground_state": {"method": "r²SCAN", "program": "our DFT code", "energy_above_hull_meV_per_atom": 26, "magnetic_order": "none"}, "notes_on_the_results": {"notes": ["Among the atoms of B, Vzz lies along 6 different directions.", "By Löwdin's projections, B's p orbital along the axis of Vzz holds 0.85 electrons, and the two across it 0.78 each on average. These counts move charge from anions to cations, so they compare only between sites with like neighbours, and to about 0.03 electron. In our tests an imbalance of under 0.2 electron followed the gradient poorly.", "The gradient at Pd1, Pd2 and Pd3 is what is left of large parts that cancel. In our repeats of gradients over 0.3 × 10²¹ V/m² that passed our other checks, our DFT code's and VASP's sizes differed by over a quarter at 3 of 36 sites of Pd and 12 of 55 of Pt.", "At Pd1, Pd2 and Pd3, a coarser mesh of k-points may change the gradient by up to a quarter, or by 0.04 × 10²¹ V/m² where it is small.", "Where the asymmetry is near 1, Vzz's sign and axis say little."]}, "run_times": {"this_property": ["Our DFT code, r²SCAN single point with electric field gradients, 2 runs (20 atoms): 20 s (490 k-points) and 27 s (1,053 k-points) on 16 vCPUs (AMD EPYC).", "Our DFT code, r²SCAN single point (20 atoms, 490 k-points): 29 s on 16 vCPUs (AMD EPYC).", "Together these used 20 vCPU-minutes."]}}